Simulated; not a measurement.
{"property": "adsorption energy", "adsorbate": "Cl", "adsorbate_name": "chlorine atom", "adsorbate_formula": "Cl", "surface": "bare NiO(100)", "series": ["Adsorption of single atoms on bare NiO(100), changing the element", "Adsorption of Cl on bare oxides, changing the oxide"], "definition": "The energy of the slab with one adsorbate, less those of the relaxed clean slab and the free adsorbate, so that a negative one means binding. It has no zero-point, thermal or spin–orbit term.", "method": "Plane-wave PAW DFT, with a dipole correction and Gaussian smearing of 0.01 eV, extrapolated to none. r²SCAN+rVV10 relaxed the slabs at a cutoff of 570 eV with the Γ point. rev-vdW-DF2, RPBE-D3 and HSE06-D3 are self-consistent single points on those structures, at 510 eV. D3 is the dftd3 library's, with zero damping for RPBE and Becke–Johnson damping for HSE06. The free adsorbate is in a box, at Γ. The DFT code's cutoffs are the middle of a smooth edge, and its single points have its search for lower electronic states. Its runs with the adsorbate are spin-polarised, with a free moment.", "slab": "The slab was cut from the bulk crystal, with 3 planes, of which the lowest is held. Its (111) planes of Ni have opposed moments, and the lattice is cubic, at that state's relaxed volume. Its back is bare and relaxed. Its cell has 48 Ni and 48 O, and one adsorbate on one side, which is 0.73 per nm².", "search": "The learned potential PET-MAD with D3 and another learned potential proposed poses from 128 starts and 8 further moves. DFT took a few steps in 7 trials, and went on to relax 3. The search didn't look for reactions with the surface or for sites beneath it, which may lie lower. Starts were put in contact, so a barrier may lie between the gas and a structure here.", "known_errors": "Against 25 measured energies of small molecules on bare MgO, TiO₂ and ZnO, r²SCAN+rVV10 passed our check. It missed them by 0.12 eV on average (20% of their mean), always binding too strongly, and changes between like cases by 0.08 eV (23%). The other methods' errors in the energies were 9% in rev-vdW-DF2, 17% in RPBE-D3, 24% in HSE06-D3 and 19% in ωB97M-V. None of those adsorbates had Cl, so this case counts as unchecked. In 76 adsorptions of molecules on silicon and, less often, its oxide and nitride, mostly weak ones, the mean differences from our values corrected to CCSD(T) were 8% (0.05 eV) for r²SCAN+rVV10, 10% for rev-vdW-DF2, 12% for ωB97M-V, 15% for RPBE-D3 and 17% for HSE06-D3. In 70 random cases, two searches that were at least as thorough as this one differed by over 0.05 eV in five (by up to 1.2 eV, or about 50%), and in a sixth only one of them found a minimum with the molecule whole. So a lower structure is missed in a few per cent or more. In 25 cases, 1.3 to 2 times the area moved the energy by 0.02 eV on average (1%), and 0.19 at most. In 27 cases on nine crystalline faces, a slab half as thick again moved it by 0.01 eV on average (1%) and 0.08 at most, but on rutile TiO₂(110) the thickness moved it by up to 0.3 eV (12%).", "notes": ["No Hubbard U is applied to Ni."], "adsorption_energy_eV": {"r²SCAN+rVV10": -2.33, "rev-vdW-DF2": -2.77, "RPBE-D3": -2.57, "HSE06-D3": -1.59}, "the_same_from_half_of_Cl2_eV": {"r²SCAN+rVV10": -1.02, "rev-vdW-DF2": -1.35, "RPBE-D3": -1.27, "HSE06-D3": -0.28}, "in_r²SCAN+rVV10": {"geometry": {"about": "A bond here is a distance within 0.4 Å of the sum of two covalent radii, or 0.3 Å with H.", "binding": "It is bonded to 1 Ni of the surface.", "bonds_to_the_surface": {"adsorbate Cl to surface Ni (which had bonds to 5 O)": {"ang": [2.25], "bond_index_ICOBI": [0.4]}}, "height_of_its_lowest_Cl_over_the_outermost_Ni_and_O_ang": 2.34, "largest_move_in_the_slab_but_for_H_ang": {"O": 0.25}, "shortest_distance_to_its_periodic_images_ang": 11.74}, "parts_of_the_energy_eV": {"straining_the_slab": 0.7, "joining_the_two_in_those_shapes": -3.03}, "rVV10's_term_within_the_whole_eV": -0.14, "bader_charges_e": {"net_on_the_adsorbate's_atoms": -0.66, "at_its_closest_bonds_before_and_after": {"surface Ni (which had bonds to 5 O)": [1.25, 1.25]}}, "shift_of_the_vacuum_level_on_adsorption_eV": 0.98, "moments_muB": {"free_adsorbate": 1.0, "clean_slab": 0.0, "slab_with_the_adsorbate": 1.0, "of_which_on_the_adsorbate_by_hirshfeld": -0.03, "sum_of_the_slab's_atoms'_sizes_clean_and_covered": [77.9, 77.6]}, "vibrations": {"about": "Harmonic and unscaled. The slab is fixed but for atoms bonded to the adsorbate (unless 6.5 or more times as heavy as their partner), so some modes are partly the slab's. The zero-point change is with all of it fixed. The adsorbed list has only modes with over 12% of their kinetic energy on the adsorbate. Modes against the surface are rough, and those under 100 cm⁻¹ aren't listed.", "adsorbed_per_cm": [315], "change_of_zero_point_energy_on_adsorption_eV": 0.02}, "other_relaxed_structures": [{"binding": "It is bonded to 2 Ni of the surface.", "closest_bonds": ["adsorbate Cl to surface Ni (which had bonds to 5 O), 2.46 Å", "adsorbate Cl to surface Ni (which had bonds to 5 O), 2.46 Å"], "energy_from_the_same_zero_eV": -2.32}], "structure": {"about": "In Å, from the slab's nearest atom, with z along the outward normal.", "cell_ang": [[11.737, 0.0, 0.0], [0.0, 11.737, 0.0], [0.0, 0.0, 21.0]], "adsorbate": ["Cl 0.41 -0.44 2.16"], "nearest_atoms_of_the_slab": ["Ni 0.00 0.00 0.00", "O 1.48 -1.48 -0.41", "O -1.51 -1.49 -0.22", "O 1.49 1.51 -0.21", "Ni -0.03 -2.90 -0.17", "Ni 2.90 0.02 -0.17", "O -1.48 1.48 -0.19", "Ni -2.93 0.00 -0.17", "Ni -0.01 2.93 -0.17", "Ni 2.93 -2.93 -0.18"]}}, "orbital_levels_from_the_vacuum_eV": {"about": "A thin slab's edges differ from a thick crystal's, and may be those of either face. An empty level within 1.2 eV of the vacuum is left out.", "r²SCAN+rVV10": {"clean_slab_over_the_whole_zone": {"highest_filled": -4.78, "lowest_empty": -2.9}, "free_adsorbate": {"highest_filled": -8.41, "lowest_empty": -7.13}, "with_the_adsorbate_on_the_mesh": {"highest_filled": -5.63, "lowest_empty": -5.31, "shares_of_those_on_the_adsorbate": [0.03, 0.05]}}, "HSE06": {"clean_slab_over_the_whole_zone": {"highest_filled": -5.59, "lowest_empty": -2.0}, "free_adsorbate": {"highest_filled": -9.18, "lowest_empty": -6.64}, "with_the_adsorbate_on_the_mesh": {"highest_filled": -6.54, "lowest_empty": -5.13, "shares_of_those_on_the_adsorbate": [0.07, 0.05]}}}, "runs_below": "They are those on the slab with its adsorbate, and any that ran out of memory. The references' had like inputs, and are left out with their warnings. The first steps were stopped after six on purpose, which the DFT code can call a failure.", "run_times": ["relaxations with a learned potential, and not DFT (97 atoms): 6 s on one shared H100.", "search for poses with the learned potential PET-MAD-S 1.6.0 and D3 (97 atoms): 482 s on 16 vCPUs (AMD EPYC).", "r²SCAN+rVV10 first steps from several poses in the DFT code, 2 runs (97 atoms): 773 to 847 s each on 8 vCPUs (AMD EPYC).", "r²SCAN+rVV10 relaxation, 2 runs (97 atoms): 95 to 272 s each on 8 vCPUs (AMD EPYC).", "r²SCAN+rVV10 forces at displaced structures, for vibrations, in the DFT code (97 atoms): 1,014 s on 8 vCPUs (AMD EPYC).", "r²SCAN+rVV10 single point, 2 runs (97 atoms): 317 to 588 s each on 8 vCPUs (AMD EPYC).", "rev-vdW-DF2 and RPBE single points (97 atoms): 328 s on 8 vCPUs (AMD EPYC).", "HSE06 single point (97 atoms): 30 s on one H200."]}